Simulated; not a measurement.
{"formula": "Ca2MnTaO6", "space_group": "P2_1/m", "property": "electronic permittivity and Born charges", "method": {"name": "HSE06 perturbation theory, with the ions held, on the structure from r²SCAN+U (U = 1.7 eV on Mn), in its magnetic order", "program": "dft", "known_error": "In our tests of HSE06 on 15 magnetic insulators, beside four in which it gave no value or didn't finish, the electronic permittivity was typically 6% from the measured one, and no crystal's mean error was much over 10%, except in two compounds of Eu, whose values were 20 and 51% too high."}, "notes": ["The indices and the reflectance, at normal incidence, hold well below the gap and above the vibrations, and the polarisability is by Clausius and Mossotti's relation. A single permittivity is a mean over directions, and the single index and the reflectance follow from the mean electronic permittivity. The principal indices are listed lowest first, and the birefringence is their spread.", "Tensors have x along a and y in the plane of a and b, and a Born tensor is that of the atom at its site's listed position, with a row for each direction of the field. An element's sites are numbered in the structure's order.", "The structure's stability wasn't tested in HSE06.", "The values leave out spin–orbit coupling.", "The remaining notes are on the crystal's structure and ground state.", "A real form can lie above another if it is made at high pressure or temperature. DFT can also misrank two forms, as r²SCAN puts rutile above anatase, and hcp Co above bcc.", "In our tests on oxides, the gap in r²SCAN with a U missed measured ones by 0.5 eV on average, and was about as often too wide as too narrow.", "r²SCAN+U can choose the wrong magnetic order, or give one to a crystal that really has none."], "caution": "Some of these results are doubtful; see the notes after them.", "values": {"electronic_permittivity": 4.52, "refractive_index": 2.13, "principal_refractive_indices": [2.036, 2.142, 2.195], "birefringence": 0.159, "reflectance_below_the_gap": 0.13, "electronic_polarisability_Å3_per_formula_unit": 15.2, "electronic_permittivity_tensor": [[4.38, 0, 0.22], [0, 4.82, 0], [0.22, 0, 4.35]], "born_charges_e": [{"site": "Ca1", "mean": 2.4, "tensor": [[2.64, 0, 0.29], [0, 2.38, 0], [0.04, 0, 2.18]]}, {"site": "Ca2", "mean": 2.43, "tensor": [[2.31, 0, -0.21], [0, 2.37, 0], [-0.12, 0, 2.62]]}, {"site": "Mn", "mean": 3.94, "tensor": [[3.79, 0.37, 0.19], [-0.65, 4.32, 0.33], [0.74, 0.29, 3.71]]}, {"site": "Ta", "mean": 6.88, "tensor": [[6.61, -0.74, 0.73], [0.54, 7.0, 0.33], [0.01, -0.29, 7.04]]}, {"site": "O1", "mean": -2.8, "tensor": [[-1.79, 0, -0.07], [0, -5.09, 0], [0.06, 0, -1.54]]}, {"site": "O2", "mean": -2.46, "tensor": [[-1.75, 0, 0.02], [0, -3.96, 0], [-0.05, 0, -1.67]]}, {"site": "O3", "mean": -2.57, "tensor": [[-3.17, 0.13, 0.93], [0.12, -1.91, -0.06], [1.01, -0.02, -2.62]]}, {"site": "O4", "mean": -2.63, "tensor": [[-2.73, 0.06, -1.41], [-0.01, -1.6, 0.12], [-1.35, 0.25, -3.55]]}]}, "structure": {"cell": {"a": 5.46, "b": 7.622, "c": 5.68, "beta": 94.12}, "sites": [["Ca", "2e", 0.0058, 0.25, 0.4323], ["Ca", "2e", 0.4818, 0.25, 0.9527], ["Mn", "2a", 0, 0, 0], ["Ta", "2d", 0.5, 0, 0.5], ["O", "2e", 0.5976, 0.25, 0.5288], ["O", "2e", 0.9078, 0.25, 0.0242], ["O", "4f", 0.2193, 0.0476, 0.6855], ["O", "4f", 0.296, 0.0481, 0.2025]], "relaxed_in": "r²SCAN+U (U = 1.7 eV on Mn)", "starting_structure": "a calculated one from the Materials Project"}, "ground_state": {"method": "r²SCAN+U", "program": "dft", "energy_above_hull_meV_per_atom": 13, "magnetic_order": "antiferromagnetic"}, "notes_on_the_results": {"notes": ["Where the gap without exact exchange is narrow or closed, as it is here, HSE06's electronic permittivity can be far off.", "The remaining notes are on the crystal's structure and ground state.", "The crystal lies 13 meV per atom above another structure of this formula, one built by analogy with a form of Ca₂CrTaO₆, in space group P-1."]}, "run_times": {"this_property": ["HSE06 single point (40 atoms, 16 k-points, spin-polarised): 12 min on 16 vCPUs (AMD EPYC).", "HSE06 DFPT permittivity and Born charges with their ground state (40 atoms, 16 k-points, spin-polarised): 56 min on 32 vCPUs (AMD EPYC).", "Together these used 33 vCPU-hours."]}}